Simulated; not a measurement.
{"formula": "Nb4NiP", "space_group": "P4/mcc", "property": "surface energy and work function", "of": {"face": "(0 0 1)", "terminations": ["NiP, with 4 Nb at 1.24 Å beneath it as cut", "4 Nb, with NiP at 1.24 Å beneath it as cut"]}, "method": {"name": "r²SCAN on a slab", "program": "dft", "known_error": "In our r²SCAN tests, work functions were 0.2 eV too low on average and up to 0.7 (37 faces of 16 crystals), and five elements' mean surface energies within 21% of measurement; compounds' are untested."}, "notes": ["The slab has no spin, so any moment that Ni would take up at the face is left out.", "The surface stress is rough: in our test on one face of a metal, it went from 0.8 to 1.9 N/m with the mesh and the thickness.", "The slab's two sides differ, so its energy and stress are their means, and any pair of numbers is in the order of the terminations.", "The slab is bare and stoichiometric. A learned potential (PET-OMat) chose its cut and starting positions, from which r²SCAN relaxed it, with its middle held. A reconstruction may have been missed, and no other thickness was tried.", "The remaining notes are on the crystal's structure and ground state.", "A real form can lie above another if it is made at high pressure or temperature. DFT can also misrank two forms, as r²SCAN puts rutile above anatase, and hcp Co above bcc."], "caution": "The crystal's structure or ground state is in some doubt; see the notes after the results.", "structure": {"cell": {"a": 6.142, "c": 4.963}, "sites": [["Nb", "8m", 0.1625, 0.3381, 0], ["Ni", "2a", 0, 0, 0.25], ["P", "2c", 0.5, 0.5, 0.25]], "relaxed_in": "r²SCAN", "starting_structure": "a calculated one from the Materials Project", "slab": {"atoms": 36, "thickness_A": 14.9, "surface_cell": {"a": 6.14, "b": 6.14, "gamma": 90.0}}}, "values": {"mean_surface_energy_J_per_m2": 2.46, "work_function_eV": [4.36, 4.18], "mean_tensile_surface_stress_averaged_over_directions_N_per_m": 2.2, "outer_atoms_move_out_from_slab_middle_A": [{"Ni": -0.13, "P": -0.15}, {"Nb": -0.14}]}, "ground_state": {"method": "r²SCAN", "program": "dft", "energy_above_hull_meV_per_atom": 107, "magnetic_order": "none"}, "notes_on_the_results": {"notes": ["The cut breaks 31.8 Nb–Nb (2.91 to 3.18 Å), 10.6 Nb–Ni (2.62 Å), 10.6 Nb–P (2.61 Å), 2.7 Ni–Ni (2.48 Å) and 2.7 P–P (2.48 Å) bonds per nm², for the two new faces together.", "Another cut of this face gives 2.45 J/m².", "The remaining notes are on the crystal's structure and ground state.", "The crystal lies 107 meV per atom above another structure of this formula, one from our own calculations in space group P4/nbm."]}, "run_times": {"this_property": ["The learned potential PET-OMat, first guess at the structure, which DFT may not use (12 atoms): 8 s on 4 vCPUs (AMD EPYC).", "The learned potential PET-OMat, screening and relaxations of candidate slabs, 3 runs (at most 112 atoms): from 30 s (1 face) to 3.7 min (13 faces) on 16 vCPUs, summing to 4.8 min.", "r²SCAN relaxation in a fixed cell, 3 runs (cell with vacuum): from 65 s (36 atoms, 36 k-points, 7 steps) to 4.7 min (72 atoms, 18 k-points, 8 steps) on 16 vCPUs (Intel Xeon), summing to 7.7 min.", "r²SCAN single point, 4 runs: from 51 s (36 atoms, 81 k-points, cell with vacuum) to 4.9 min (72 atoms, 45 k-points, cell with vacuum) on 16 vCPUs (Intel Xeon), summing to 9.1 min.", "r²SCAN single point, 5 runs: from 24 s (12 atoms, 1,134 k-points) to 3.6 min (24 atoms, 99 k-points, cell with vacuum) on 4 vCPUs, summing to 6.1 min.", "r²SCAN relaxation in a fixed cell, 2 runs (24 atoms, 48 k-points, cell with vacuum): 97 s (5 steps) and 1.7 min (8 steps) on 4 vCPUs.", "Together these used 6.4 vCPU-hours.", "These runs were for 5 cuts of its faces together."]}}